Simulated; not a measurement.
{"formula": "Cs2LiAl3F12", "space_group": "R-3m", "property": "point defect", "of": {"defect": "O on F's site", "site": ["F", "18h", 0.1255, 0.8745, 0.1821]}, "method": {"name": "r²SCAN supercell at one k-point, searched from several starting structures in PBEsol, relaxed in VASP, given its energies by single points in our DFT code, corrected for its size, and set against HSE06's band edges", "program": "VASP 6.6.1 for the supercells' structures, with our DFT code for their energies, our DFT code for the band edges and the permittivity, and pydefect 0.10.1 for the correction", "known_error": "Twenty-four acceptors' levels were 0.26 eV from measured ones on average, and mostly too deep; formation energies were 0.5 eV off for Schottky and Frenkel pairs, nearly all in halides, and a like calculation of neutral oxygen vacancies was 0.8 eV off. All those tests but the oxygen vacancies' had VASP's energies for the supercells, and not our DFT code's. The cells weren't relaxed again in our DFT code, which would usually change the energies only slightly. A capture's relaxation and emission peak are more sensitive to that."}, "notes": ["Charges from +1 to −1 were calculated, in a supercell of 72 atoms whose images lie 9.9 Å apart. There, at one mean-value k-point, away from Γ, VASP relaxed eleven defect structures with PBEsol, and then, with r²SCAN, the best at each charge that the defect held. A relaxation stops, often at its first step in the second functional, once it is predicted to gain under 4 meV more in the first or 8 meV in the second, and that gain is counted. One that runs out of steps may have up to 50 meV left. The size correction (after Kumagai and Oba) uses a static permittivity of 5.5 to 8.2 by axis. Of two sites it is on the one that is lowest at a charge of −1, by 1.35 eV in PBEsol. Its other charges were started only there, and on another site its levels may differ.", "The remaining notes are on the crystal's structure and ground state.", "The gap of a halide in r²SCAN is typically 25 to 35% too narrow, by our tests."], "caution": "Some of these results are doubtful; see the notes after them.", "structure": {"cell": {"a": 6.974, "c": 17.488}, "sites": [["Cs", "6c", 0, 0, 0.373], ["Li", "3a", 0, 0, 0], ["Al", "9d", 0.5, 0, 0.5], ["F", "18h", 0.1255, 0.8745, 0.1821], ["F", "18h", 0.1385, 0.8615, 0.9317]], "relaxed_in": "r²SCAN", "starting_structure": "a measured one from the Crystallography Open Database"}, "values": {"host_band_gap_eV": 9.62, "stable_charges": [1, 0, -1], "transition_levels": [{"charges": "+1/0", "above_valence_band_eV": 1.57, "below_conduction_band_eV": 8.04}, {"charges": "0/-1", "above_valence_band_eV": 4.13, "below_conduction_band_eV": 5.48}], "formation_energy_with_fermi_level_at_valence_band_top_eV": {"+1": null, "0": 1.74, "-1": 5.87}, "formation_energy_with_fermi_level_in_mid_gap_eV": 1.07, "growth_for_these_energies": {"favours_the_defect": "most", "chemical_potentials_from_elements_at_0_K_eV": {"O": -1.1, "F": -3.06}, "in_equilibrium_with": ["O₂ gas at 1000 K and 1 bar", "solid Al₂O₃ from the Materials Project", "solid Cs₂LiAlF₆ from the Materials Project"]}, "unpaired_electrons": {"+1": null, "0": 1, "-1": 0}, "capture_of_a_carrier": {"charge_before": 0, "captures": "electron", "zero_phonon_line_eV": 5.48, "relaxation_energy_eV": 2.12, "mean_phonon_energy_meV": 62, "huang_rhys_factor": null, "classical_barrier_to_nonradiative_capture_eV": null, "emission_peak_if_radiative_eV": 3.36, "emission_width_at_300_K_eV": 0.94}}, "ground_state": {"method": "r²SCAN", "program": "our DFT code", "energy_above_hull_meV_per_atom": 0, "magnetic_order": "none"}, "notes_on_the_results": {"notes": ["Aligned by the mean electrostatic potential, HSE06's valence-band top lies 1.13 eV below r²SCAN's, and its conduction-band bottom 0.17 eV above r²SCAN's, whose gap is 8.31 eV with the supercell's settings. Unless it is said below, a deep level stays put while those edges move, so its depth changes by that edge's shift.", "The formation energies and levels are from single points in our DFT code with r²SCAN, at the same k-point, on the structures that VASP relaxed: the perfect cell's and the defect's at charges of +1, 0 and −1. The elements' energies are our DFT code's too, as the chemical potentials are. The structures, the spins, the orbitals that decide which states count and the relaxation that follows a capture are VASP's. So are r²SCAN's own gap and band edges above, and the energy by which the perfect crystal traps a carrier, which therefore compares only roughly with the energies here.", "At a charge of −1, it has 2 Al at 1.74 Å, where F had 2 Al at 1.84 Å. At a charge of 0, with one unpaired electron and 83% of the atoms' spin on one O, it has 2 Al at 1.85 Å, where F had 2 Al at 1.84 Å, and lies 0.3 Å off the site. At a charge of +1, it has 1 F at 1.58 Å and 2 Al at 1.86 to 1.93 Å, where F had 2 Al at 1.84 Å, and lies 0.3 Å off the site, and one F atom has moved 1.2 Å towards the defect's site.", "At a charge of 0 the defect can capture an electron from the conduction-band bottom, which frees 5.48 eV. The atoms then move, by 6.2 amu^½ Å in mass-weighted distance, and give 2.12 eV to phonons, so the emission peaks at 3.36 eV. Of that relaxation, 0.68 eV is the correction for the cell's size, mostly for the ions' polarisation beyond it. The motion and its forces are only those within the cell. By the forces that set off that motion, the phonons' mean energy is 62 meV. That makes the band 0.85 eV wide at half its height in the cold, and 0.94 eV at 300 K. The classical barrier to capture and the Huang–Rhys factor are too sensitive to the small forces that were left on the initial structure to be given. Any error in HSE06's gap passes into these energies. Stiff modes rule the phonons' mean energy, so a Huang–Rhys factor made from it would be a lower bound. In our tests in GaN, this method's emission peaks were 0.15 to 0.9 eV too low.", "F₂ and O₂ are taken as no richer than at 1000 K and 1 bar, and all else is at 0 K. With the Fermi level less than 3.74 eV below the conduction-band bottom its energy is below zero, so it would form until it had pushed the Fermi level back.", "By this method, the last hole at a charge of +1 is bound hardly more deeply, if at all, than one that traps itself in the perfect crystal, which gains 1.86 eV with its self-interaction avoided. So it may belong or pass to the host, and that charge may not be stable. Only the nearest neighbours are listed, so longer bonds may be left out. HSE06 often makes so wide a gap too narrow, by a few tenths of an eV or, in the widest, by over 2 eV, so levels may lie further from one edge or both than is given, and one just inside the true gap may be missed. The edges' error also passes into the formation energies of charged states, and of those with a shallow or localised carrier.", "With two or more holes, this defect may have a lower structure than the search found, since the atoms around it can then bond or move in more ways than were tried. So the values that this is likeliest to change aren't given, and the others are for the structures that were found."]}, "run_times": {"this_property": ["Our DFT code, r²SCAN single point (18 atoms, 50 k-points): 7 s on 4 vCPUs (AMD EPYC).", "Our DFT code, HSE06 single point with band energies (18 atoms, 3×3×3 k-mesh, bands at 1 k-point): 25 s on 16 vCPUs (AMD EPYC).", "Our DFT code, r²SCAN single point with band energies (18 atoms, 108 k-points, bands at 4 k-points): 10 s on 4 vCPUs (AMD EPYC).", "Our DFT code, r²SCAN DFPT Γ-point phonons, permittivity and Born charges with their ground state (18 atoms, 50 k-points, further k-points of its own for the field's response): 27 s on 16 vCPUs (AMD EPYC).", "pydefect, finite-size charge corrections, 12 runs: 2 to 3 s each on 4 vCPUs, summing to 28 s.", "Our DFT code, r²SCAN single point, 4 runs (72 atoms, 1 k-point): from 15 s to 39 s (spin-polarised) on 4 vCPUs (Intel Xeon), summing to 90 s.", "Its runs, timed or not, include those on the perfect crystal, and any on an element, but not those behind its hull of competing phases."]}}